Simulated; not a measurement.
{"formula": "Ni14RuCu", "space_group": "Amm2", "property": "magnetocrystalline anisotropy and orbital moments", "method": {"name": "r²SCAN with spin–orbit coupling, in the projected form, by second variation, summed by tetrahedra, without the spins' canting", "program": "dft", "known_error": "On 20 ferromagnetic metals in our tests, given their measured structures and orders, it had the measured easy direction for 16 and the anisotropy constant within a factor of two for 10, but another order can reverse its sign. r²SCAN has no unique form for spins that can tilt. On 60 random magnets with small cells, in the DFT code but with smearing, older PAW data and coarser k-meshes, the spin–orbit part in its multicollinear form, which we trust less, differed from the projected form's by a median of 21%, and had the other sign for 6."}, "notes": ["The anisotropy is for 0 K, and includes the dipolar energy. We haven't tested the orbital moments against measurements.", "An element's sites are numbered as they come in the structure.", "The remaining notes are on the crystal's structure and ground state.", "r²SCAN can give a metal moments that are too large, or that the real one lacks, and can choose the wrong order."], "caution": "Some of these results are doubtful; see the notes after them.", "values": {"anisotropy_constant_MJ_per_m3": 0.085, "anisotropy_energy_meV_per_magnetic_atom": 0.0061, "easy_axis": "a", "hard_axis": "c", "direction_is_clear_of_the_k_point_error": false, "spin_magnetisation_T": 0.77, "orbital_moments_μB": {"spins along a": {"Ni1": 0.05, "Ni2": 0.056, "Ni3": 0.051, "Ni4": 0.065, "Ni5": 0.052, "Ni6": 0.052, "Ni7": 0.051, "Ru": 0.05, "Cu": 0.003}, "spins along b": {"Ni1": 0.056, "Ni2": 0.057, "Ni3": 0.054, "Ni4": 0.06, "Ni5": 0.047, "Ni6": 0.046, "Ni7": 0.049, "Ru": 0.04, "Cu": 0.005}}}, "structure": {"cell": {"a": 8.119, "b": 4.98, "c": 8.589}, "sites": [["Ni", "2a", 0, 0, -0.0003], ["Ni", "2a", 0, 0, 0.5], ["Ni", "4c", 0.248, 0, 0.1664], ["Ni", "4c", 0.2486, 0, 0.6667], ["Ni", "4d", 0, 0.25, 0.2489], ["Ni", "4e", 0.5, 0.2471, 0.083], ["Ni", "8f", 0.2465, 0.251, 0.4177], ["Ru", "2b", 0.5, 0, 0.3342], ["Cu", "2b", 0.5, 0, 0.8341]], "relaxed_in": "r²SCAN", "starting_structure": "a calculated one from the Alexandria database"}, "ground_state": {"method": "r²SCAN", "program": "dft", "energy_above_hull_meV_per_atom": 63, "magnetic_order": "ferromagnetic"}, "notes_on_the_results": {"notes": ["Spin–orbit coupling is added to the collinear state by second variation. In r²SCAN the spin moments within atomic spheres are Ni1 0.72, Ni2 0.84, Ni3 0.80, Ni4 0.87, Ni5 0.83, Ni6 0.75, Ni7 0.77, Ru 1.17, Cu 0.06 μB. The magnetic atoms are taken to be those of Ni1, Ni2, Ni3, Ni4, Ni5, Ni6, Ni7 and Ru.", "The easiest direction comes out as a. Spins along b cost 0.0061 meV per magnetic atom more, and along c, the hardest, 0.0318. The barrier between the first two is K = 0.085 MJ/m³, to within about 0.075 from the k-points and how they are summed. K is too near its error, so which direction is easier isn't settled.", "In meV per magnetic atom, the energy along b less that along a is made of −0.0019 from spin–orbit coupling in second variation with smearing, +0.0077 from removing the smearing and +0.0003 from the dipolar fields between the atoms (without a sample's shape). Half the change in each element's spin–orbit energy is Ni +0.0090, Ru −0.0127, Cu +0.0022. That splits what two elements cause together equally between them, and would add up to the first part if second order were exact. The shares leave out what removing the smearing adds, so they are at best a rough guide to which element causes the anisotropy.", "Orbital moments are means over a site's atoms, projected on orthogonalised (Löwdin) atomic orbitals, in second variation, and positive where parallel to the atom's spin.", "The anisotropy field 2|K|/M would be 0.278 T and the hardness 0.43, but no field, magnetic hardness or energy product is given as a value, since K's sign isn't settled.", "The elements' parts nearly cancel, so second variation may be far off a self-consistent result.", "The dipolar part is summed over the spin density of the run without spin–orbit coupling. It leaves out each atom's field on itself, taking an atom to be all the points that lie nearest to it.", "In its projected form, r²SCAN sees the spin density only along the direction that is being tested, so a tilt of the spins away from that direction has no exchange field. Symmetry lets the spins cant when they lie along some of these directions. The projected form leaves out the energy of that canting, which can exceed the whole anisotropy, and reverse its sign.", "The finest k-mesh has 6,912 points. The directions' energies are summed on it by tetrahedra, which have no smearing but converge more slowly with the k-mesh. The density, the spin and orbital moments and the elements' shares have a Gaussian smearing of 0.1 eV. The PAW data and the cutoff, of 528 eV, are the defaults of the DFT code.", "The remaining notes are on the crystal's structure and ground state.", "The ground state leaves out spin–orbit coupling, which is strong on Ru, and can change or remove the moments, and with them the order and any gap."]}, "run_times": {"this_property": ["r²SCAN single point (16 atoms, 256 k-points, spin-polarised): 4.5 min on 8 vCPUs (Intel Xeon).", "NumPy and SciPy, dipolar sum over the spin density: 28 s on 8 vCPUs (Intel Xeon).", "r²SCAN single point with force-theorem magnetic anisotropy, continued from the converged state, 2 runs (16 atoms, 256 k-points, spin-polarised): 18 min (2,048-point k-mesh for the non-self-consistent bands) and 32 min (6,912-point k-mesh for the non-self-consistent bands) on 8 vCPUs (Intel Xeon).", "Together these used 7.2 vCPU-hours."]}}